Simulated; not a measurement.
{"formula": "Au2AgIn", "space_group": "I-4m2", "property": "plasma frequency and Fermi velocity", "method": {"name": "r²SCAN", "program": "The DFT code and BoltzTraP2 26.3.1", "known_error": "In our tests on 28 metals, its plasma frequencies missed the measured ones by 13% in the median and were mostly too high, most of all in the magnets Fe and FeSn, at 1.7 and 2.6 times the measured."}, "notes": ["BoltzTraP2 interpolated the bands from 278 irreducible k-points. The sums over the Fermi surface are at 300 K, without spin–orbit coupling. The plasma frequency is Drude's, unscreened. All electrons are taken to have one mean free path λ, which isn't calculated. Correlations that make electrons heavier are left out."], "structure": {"cell": {"a": 4.122, "c": 8.641}, "sites": [["Au", "2a", 0, 0, 0], ["Au", "2c", 0, 0.5, 0.25], ["Ag", "2b", 0, 0, 0.5], ["In", "2d", 0, 0.5, 0.75]], "relaxed_in": "r²SCAN", "starting_structure": "a calculated one from the Alexandria database"}, "values": {"plasma_frequency_eV": 7.75, "rms_fermi_velocity_1e5_m_per_s": 12.4, "resistivity_times_mean_free_path_1e-16_ohm_m2": 10.4, "lowest_plasma_frequency_eV": 7.18, "highest_plasma_frequency_eV": 8.03, "resistivity_times_mean_free_path_along_best_axis_1e-16_ohm_m2": 10.1, "resistivity_times_mean_free_path_along_worst_axis_1e-16_ohm_m2": 11.3}, "ground_state": {"method": "r²SCAN", "program": "dft", "energy_above_hull_meV_per_atom": 30, "magnetic_order": "none"}, "notes_on_the_results": {"notes": ["The plasma frequency is 8.03 eV in the ab plane and 7.18 along c, with a root mean square of 7.75. On their own k-mesh, these sums have 0.27 states per eV and atom at the Fermi level.", "The resistivity times λ is 10.1 × 10⁻¹⁶ Ω m² in the ab plane and 11.3 along c, with a harmonic mean of 10.4.", "The remaining notes are on the crystal's structure and ground state.", "Another structure of this formula, one from Alexandria in space group Pmmn, lies 6 meV per atom below the crystal."]}, "run_times": {"this_property": ["r²SCAN single point with band energies, 3 runs (4 atoms, 600 k-points): from 13 s (bands at 100 k-points) to 25 s (bands at 320 k-points) on 4 vCPUs (AMD EPYC), summing to 56 s.", "BoltzTraP2, band interpolation and Boltzmann transport, 2 runs (4 atoms, 4 bands): 7 s (278 irreducible k-points) and 8 s (100 irreducible k-points) on 4 vCPUs (AMD EPYC).", "Together these used 4.7 vCPU-minutes."]}}